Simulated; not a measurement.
{"formula": "EuO", "space_group": "Fm-3m", "property": "the electronic and static permittivities, Born charges and optical vibrations at Γ", "method": {"name": "the dielectric response, starting from the crystal as relaxed in B3LYP", "program": "our DFT code", "as_run": ["Our DFT code calculated the response to a field and the vibrations at Γ by perturbation theory in B3LYP, for the relaxed crystal, in its magnetic order."], "in_general": "Perturbation theory gives the electronic permittivity and, except in most magnets, the Born charges. Where it can't take the ground state's functional, another stands in. Harmonic vibrations give the ions' part. Against measurements, r²SCAN's electronic permittivity was typically 5% off (HSE06's 2%), at worst 31% high or 66% low, and the top frequency 3%. Across 120 crystals, r²SCAN's static permittivity was typically 4% off below 20, and 21% above. Our DFT code gives the electrons' response and force constants. A repeat uses VASP. Our own scripts take slopes where runs give only forces or Berry phases, impose symmetry and sum rules, find the modes, and apply Gonze and Lee's formulas."}, "caution": "Some of these results are doubtful; see the notes after them.", "structure": {"cell": {"a": 5.179}, "sites": [["Eu", "4a", 0, 0, 0], ["O", "4b", 0.5, 0.5, 0.5]], "relaxed_in": "B3LYP", "starting_structure": "a measured one from the Crystallography Open Database"}, "values": {"electronic_permittivity": null, "static_permittivity": null, "refractive_index": null, "birefringence": null, "lowest_optical_vibration_at_Γ_in_cm⁻¹": null, "highest_vibration_at_Γ_without_the_longitudinal_shift_in_cm⁻¹": null, "highest_vibration_at_Γ_with_the_longitudinal_shift_in_cm⁻¹": null}, "notes_on_the_results": {"notes": ["Our DFT code calculated the response to a field and the vibrations at Γ by perturbation theory in B3LYP, for the relaxed crystal, in its magnetic order.", "This tool's values are printed only as calculated, and are too unsure to count as results. The response to a field didn't converge with the k-points of our usual mesh, nor with those of a finer one.", "Electronic permittivity ε∞, with the ions held: 7.43. Well below the gap and above the vibrations, the mean gives a refractive index of 2.725.", "Born charges in e, as means over directions: Eu +2.92, O −2.92.", "Static permittivity, with the ions free and the cell held: 47.4. The ions' part comes from the vibration at 145 cm⁻¹, whose kinetic energy is 90% O.", "Optical vibrations at Γ, without the longitudinal shift, in cm⁻¹: 145* (×3). Those marked * are infrared-active. With the field that a long polar wave brings, the highest frequency in any direction is 366 cm⁻¹."], "on_the_method": {"caveats": ["This tool's values are printed only as calculated, and are too unsure to count as results."]}}, "run_times": {"this_calculation": ["Our DFT code, B3LYP DFPT Γ-point phonons with their ground state (2 atoms, 10×10×10 k-mesh, spin-polarised): 68 s on 32 vCPUs (AMD EPYC).", "Our DFT code, B3LYP single point (2 atoms, 6×6×6 k-mesh, spin-polarised): 23 s on 16 vCPUs (Intel Xeon).", "Our DFT code, B3LYP DFPT permittivity and Born charges with their ground state (2 atoms, 6×6×6 k-mesh, spin-polarised): 26 s on 16 vCPUs (Intel Xeon).", "Our DFT code, B3LYP DFPT permittivity and Born charges with their ground state (2 atoms, 1,024 k-points, spin-polarised): 87 s on 32 vCPUs (AMD EPYC).", "Together these used 96 vCPU-minutes."]}}